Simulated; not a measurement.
{"formula": "Ti3Ga2Al", "space_group": "Cmmm", "property": "electric field gradients and quadrupole couplings", "method": {"name": "r²SCAN", "program": "dft", "known_error": "In our tests on 74 crystals, 83 quadrupole couplings of various elements lay typically 10% from the measured ones, and within 25% four times in five, though small ones can be far off."}, "notes": ["The gradients are for atoms at rest. Vzz is the tensor's principal value of largest size. A coupling is the size of eQVzz/h, for the isotope's tabulated quadrupole moment Q (Stone, IAEA, INDC(NDS)-0833, 2021). A site's number counts its element's sites in the structure's order."], "caution": "Some of these results are doubtful; see the notes after them.", "structure": {"cell": {"a": 3.952, "b": 11.873, "c": 3.996}, "sites": [["Ti", "2a", 0, 0, 0], ["Ti", "4i", 0, 0.3324, 0], ["Ga", "4j", 0, 0.1644, 0.5], ["Al", "2c", 0.5, 0, 0.5]], "relaxed_in": "r²SCAN", "starting_structure": "a guess, made by putting other elements into another crystal's structure, and relaxing or resizing it with learned potentials"}, "values": {"sites": {"Ti1": {"Vzz_1e21_V_per_m2": 2.92, "asymmetry": 0.5, "isotope": "49Ti", "quadrupole_coupling_size_MHz": 17.4, "highest_NQR_line_MHz": 3.64}, "Ti2": {"Vzz_1e21_V_per_m2": 3.07, "asymmetry": 0.23, "isotope": "49Ti", "quadrupole_coupling_size_MHz": 18.3, "highest_NQR_line_MHz": 3.91}, "Ga": {"Vzz_1e21_V_per_m2": -7.87, "asymmetry": 0.06, "isotope": "69Ga", "quadrupole_coupling_size_MHz": 32.5, "highest_NQR_line_MHz": 16.3}, "Al": {"Vzz_1e21_V_per_m2": -2.83, "asymmetry": 0.06, "Vzz_axis": "along c", "isotope": "27Al", "quadrupole_coupling_size_MHz": 10.0, "highest_NQR_line_MHz": 3.0}}}, "ground_state": {"method": "r²SCAN", "program": "dft", "energy_above_hull_meV_per_atom": 6, "magnetic_order": "none"}, "notes_on_the_results": {"notes": ["By Löwdin's projections, Al's p orbital along the axis of Vzz holds 0.98 electrons, and the two across it 0.74 each on average. These counts move charge from anions to cations, so they compare only between sites with like neighbours, and to about 0.03 electron. In our tests such counts followed large changes of a gradient, but not always those of about 10%.", "At Ti1, Ti2 and Ga, a coarser mesh of k-points may change the gradient by up to a quarter, or by 0.04 × 10²¹ V/m² where it is small."]}, "run_times": {"this_property": ["r²SCAN single point with electric field gradients (6 atoms, 4,200 k-points): 16 s on 16 vCPUs (AMD EPYC).", "r²SCAN single point with electric field gradients (6 atoms, 1,920 k-points): 27 s on 4 vCPUs (AMD EPYC).", "r²SCAN single point (6 atoms, 972 k-points): 14 s on 4 vCPUs (AMD EPYC).", "Together these used 7.0 vCPU-minutes."]}}